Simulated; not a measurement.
{"formula": "MnMoSe4", "space_group": "Cm", "property": "electric field gradients and quadrupole couplings", "method": {"name": "r²SCAN+rVV10", "program": "dft", "known_error": "In our tests on 74 crystals, none a known magnet or with a U, 83 quadrupole couplings lay typically 10% from the measured ones, but small ones can be far off, and in four salts with nearly degenerate d orbitals Fe's Mössbauer splittings were mostly 1.6 to 3 times too large."}, "notes": ["The gradients are for atoms at rest. Vzz is the tensor's principal value of largest size. A coupling is the size of eQVzz/h, for the isotope's tabulated quadrupole moment Q (Stone, IAEA, INDC(NDS)-0833, 2021). A site's number counts its element's sites in the structure's order.", "The gradients are those of the magnetic state, whose order, uneven filling of the orbitals or slight distortion can give a site a gradient or an asymmetry that the structure's symmetry forbids. Where it makes a site's atoms differ, the largest is given. An NQR line leaves out the hyperfine field of that order, which would split it.", "The remaining notes are on the crystal's structure and ground state.", "r²SCAN+rVV10 can choose the wrong magnetic order, or give one to a crystal that really has none."], "caution": "Some of these results are doubtful; see the notes after them.", "structure": {"cell": {"a": 13.522, "b": 3.405, "c": 6.005, "beta": 114.5}, "sites": [["Mn", "2a", 0, 0, 0], ["Mo", "2a", 0.495, 0, 0.5567], ["Se", "2a", 0.111, 0, 0.452], ["Se", "2a", 0.3868, 0, 0.0783], ["Se", "2a", 0.631, 0, 0.9896], ["Se", "2a", 0.8607, 0, 0.5756]], "relaxed_in": "r²SCAN+rVV10", "starting_structure": "a calculated one from the Alexandria database"}, "values": {"sites": {"Mn": {"Vzz_1e21_V_per_m2": -2.08, "asymmetry": 0.57, "Vzz_axis": "at 35° to its shortest bond (to Se)", "isotope": "55Mn", "quadrupole_coupling_size_MHz": 16.6, "highest_NQR_line_MHz": 4.71}, "Mo": {"Vzz_1e21_V_per_m2": -7.07, "asymmetry": 0.9, "isotope": "95Mo", "quadrupole_coupling_size_MHz": 3.76, "highest_NQR_line_MHz": 1.01}, "Se1": {"Vzz_1e21_V_per_m2": -10.4, "asymmetry": 0.55}, "Se2": {"Vzz_1e21_V_per_m2": -11.1, "asymmetry": 0.75}, "Se3": {"Vzz_1e21_V_per_m2": -10.2, "asymmetry": 0.12}, "Se4": {"Vzz_1e21_V_per_m2": -10.0, "asymmetry": 0.69}}}, "ground_state": {"method": "r²SCAN+rVV10", "program": "dft", "energy_above_hull_meV_per_atom": 158, "magnetic_order": "antiferromagnetic"}, "notes_on_the_results": {"notes": ["By Löwdin's projections, Mn's d orbitals hold 5.58 electrons, and dxy + dx²−y² − (dxz + dyz)/2 − dz² is −0.08, with z along the axis of Vzz. These counts move charge from anions to cations, so they compare only between sites with like neighbours, and to about 0.03 electron. A positive imbalance makes Vzz more positive, but uneven p orbitals, which aren't counted, often outweigh it.", "Where the asymmetry is near 1, Vzz's sign and axis say little.", "The remaining notes are on the crystal's structure and ground state.", "The crystal's relaxation moved far from the starting structure.", "Calculated moments can open a gap as narrow as this crystal's in one that is really a metal, as r²SCAN's do in TaSe₂, though a real gap may also be wider."]}, "run_times": {"this_property": ["r²SCAN+rVV10 single point with electric field gradients (12 atoms, 240 k-points, spin-polarised): 70 s on 16 vCPUs (AMD EPYC).", "r²SCAN+rVV10 single point (12 atoms, 240 k-points, spin-polarised): 62 s on 16 vCPUs (AMD EPYC).", "Together these used 35 vCPU-minutes."]}}